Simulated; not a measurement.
{"subject": "Diffusion of one Cu adatom on Pd(100)", "series": ["Adatoms on Pd(100), in which the adatom changes", "Cu adatoms on metals' fcc (100) faces, in which the substrate's metal changes"], "substrate": "The cell has Pd₈₀ and one adatom, in 10.96 × 10.96 Å at 90°, and is 23.2 Å high. It was cut from the fcc crystal (a = 3.875 Å in PBEsol), with close-packed rows along x, and its lowest 32 atoms are held. The clean slab was relaxed in each semilocal method, also from one random shake, which found nothing lower by over 0.02 eV. No other reconstruction was tried, whatever the real face does.", "method": {"PBEsol": "Plane-wave PAW in the DFT code, with a cutoff of 420 eV (the middle of a smooth one), 3 × 3 k-points centred on Γ, Gaussian smearing of 0.15 eV extrapolated to zero, and a dipole correction. Sites and saddles were run without spin, unless a test of each found a lower magnetic state. Each site and saddle is converged to 0.03 eV/Å on DFT's own forces, and each saddle's DFT curvature along its path is negative or nearly zero, unless a doubt says otherwise. Forces had an SCF tolerance of 1e-6 eV an atom, which is looser than the default. Each energy had the default, and the program's search for lower electronic states. In a magnetic slab that search keeps the order of the slab's moments.", "r²SCAN+rVV10": "Converged in the same way at its own lattice constant (+0.4%), with a cutoff of 450 eV. Its points began at PBEsol's, and it had no search of its own for other sites or paths.", "RPBE": "Converged in the same way at its own lattice constant (+2.7%), with a cutoff of 420 eV. Its points began at PBEsol's, and it had no search of its own for other sites or paths.", "search": "The learned potential PET-MAD-S v1.6.0, corrected to this case's 13 PBEsol points, proposed the structures. From 5 unlike places it found 1 site and traced 1 path between sites, and 2 exchanges with one surface atom, of which DFT followed the lowest if it came within about 0.6 eV of the hops. Every energy here is DFT's, but which sites a saddle joins, and the stability of each point in other directions, rest on that corrected potential.", "left_out": "The energies have no zero-point or thermal part, and no spin–orbit coupling. The cell is neutral, and the surface has no defects but those named."}, "known_errors": ["Against 87 measured barriers on flat faces, mostly of metals, r²SCAN+rVV10's median error is 26% (0.08 eV), more often too high than too low, which misses our mark of 20%. Between cases that share an adatom or a substrate and differ by over 0.1 eV, it has the right order in 169 of 186 pairs, with a mean error of 47% of the mean difference. The measurements have errors too, and those of different laboratories sometimes differ severalfold. On the 67 that all three have, the median errors are 25% in r²SCAN+rVV10, 26% in PBEsol and 19% in RPBE.", "Against 26 measured adsorption energies of metal atoms, nearly all on metals, r²SCAN+rVV10's median error is 26% (0.53 eV; always guessing the measured median gives 15%), and it binds too strongly in 21. That misses our mark of 10%.", "A harder search from other starts, begun on another potential, was made for 24 random cases of this sort. It changed none of 31 barriers by over 0.03 eV, and 2 more had a value in only one of the searches. Rearranged structures are only met by chance, and it met one over 0.1 eV below the usual search's lowest in 1 of those cases. In one its lowest site was 1.6 eV (20%) higher.", "In 15 random cases on flat metals, two more layers with a finer k-mesh and more vacuum changed barriers by a mean of 0.01 eV (2% of their mean size) and at most 0.03 eV, and adsorption energies by a mean of 0.04 eV (1% or less of their mean size) and at most 0.14 eV. In 1 case the larger cell gave no barrier. In one more the two cells' lowest sites were unlike structures, 2.8 eV apart.", "In 11 random cases on flat metals, a wider cell changed barriers by a mean of 0.01 eV (3% of their mean size) and at most 0.07 eV, and adsorption energies by a mean of 0.04 eV (1% of their mean size) and at most 0.11 eV. In one more the two cells' lowest sites were unlike structures, 1.1 eV apart."], "meanings": "An adsorption energy is from the clean slab and the free atom, and is negative where the atom binds. A barrier for hopping is the highest saddle on the lowest route that was found from the adatom's lowest site to a copy of it, less that site's energy. A structure counts as rearranged, and not as a site, if an atom of the slab has left its place, or if the adatom lies over 2 Å below where it would touch the slab from above (by covalent radii). In an exchange the adatom takes a surface atom's place, and that atom becomes the adatom. Its barrier also counts from the lowest site.", "doubts": ["Some of these results are doubtful; see the notes after them."], "energies_eV": {"barrier for hopping, in the easiest direction": {"PBEsol": 0.77, "r²SCAN+rVV10": 0.745, "RPBE": 0.609}, "barrier for exchange with a surface atom": {"PBEsol": 0.923, "r²SCAN+rVV10": 0.861, "RPBE": 0.756}, "adsorption energy": {"PBEsol": -3.778, "r²SCAN+rVV10": -3.774, "RPBE": -2.809}}, "agreement_between_methods": ["The barrier for hopping spans 0.161 eV among these 3 methods, or 23% of their mean size.", "The adsorption energy spans 0.969 eV among these 3 methods, or 28% of their mean size.", "Of the easiest hop and exchange, the easiest hop is lower in PBEsol, r²SCAN+rVV10 and RPBE.", "They agree on the sign of each energy that more than one of them gives."], "rates_per_second": {"about": "At 25, 100, 250 and 400 °C, for crossing one copy of that saddle from the site that its barrier counts from, by transition-state theory with no tunnelling or recrossing. Every method takes PBEsol's prefactors, which treat the adatom alone, on a held slab, as a quantum harmonic oscillator. The prefactors haven't been checked against measurements, and an error of 0.1 eV in a barrier changes a rate 49-fold at 25 °C and 5.6-fold at 400 °C.", "hopping, in the easiest direction": {"prefactor": "3.9e12, 3.9e12, 3.9e12, 3.9e12 (from vibrations of 4.3, 4.3 and 4.9 THz at the site, and 4.0 and 5.7 THz across the saddle)", "PBEsol": "3.8e-1, 1.6e2, 1.5e5, 6.7e6", "r²SCAN+rVV10": "1.0e0, 3.4e2, 2.6e5, 1.0e7", "RPBE": "2.0e2, 2.3e4, 5.3e6, 1.1e8", "fastest_over_slowest": "5.3e2, 1.5e2, 36, 16"}, "exchange with a surface atom": {"prefactor": "3.9e12, 3.9e12, 3.9e12, 3.9e12 (assumed to be that for hopping in the easiest direction, so these rates may be tenfold off or more)", "PBEsol": "9.9e-4, 1.3e0, 5.0e3, 4.8e5", "r²SCAN+rVV10": "1.1e-2, 9.2e0, 2.0e4, 1.4e6", "RPBE": "6.6e-1, 2.4e2, 2.0e5, 8.5e6", "fastest_over_slowest": "6.7e2, 1.8e2, 41, 18"}}, "routes_in_PBEsol": {"barrier for hopping, in the easiest direction": "Routes of this height span the whole plane. On the corrected potential one of them has 1 move, of 2.7 Å, and advances by (0.0, 2.7) Å.", "barrier for exchange with a surface atom": "On the corrected potential the Pd atom that is pushed out ends 3.7 Å from where the adatom was."}, "sites_and_saddles_in_PBEsol": {"lowest site": {"place": "a fourfold hollow", "nearest_neighbours_A": "4 Pd at 2.48", "height_over_the_clean_slab's_outermost_atom_A": 1.48, "most_displaced_atom_of_the_slab": "Pd, by 0.06 Å", "adatom's_Bader_charge_e": 0.2, "adatom's_Hirshfeld_moment_muB": 0.0, "change_in_the_work_function_eV": -0.14, "atoms_around_the_adatom_A": "Cu 0.00 0.00 0.00; Pd 1.41 1.41 -1.47; Pd 1.41 -1.41 -1.47; Pd -1.41 1.41 -1.47; Pd -1.41 -1.41 -1.47; Pd 0.00 0.00 -3.35"}, "saddle of the hop": {"energy_over_the_lowest_site_eV": 0.77, "place": "a bridge", "nearest_neighbours_A": "2 Pd at 2.38", "height_over_the_clean_slab's_outermost_atom_A": 1.85, "most_displaced_atom_of_the_slab": "Pd, by 0.09 Å", "adatom's_Bader_charge_e": 0.21, "adatom's_Hirshfeld_moment_muB": 0.0, "change_in_the_work_function_eV": -0.29, "adatom's_rough_share_of_the_motion_along_the_path": 0.95, "atoms_around_the_adatom_A": "Cu 0.00 0.00 0.00; Pd -1.45 0.00 -1.89; Pd 1.45 0.00 -1.89; Pd -1.37 -2.72 -1.82; Pd -1.37 2.72 -1.82; Pd 1.37 -2.72 -1.82; Pd 1.37 2.72 -1.82; Pd 0.00 1.38 -3.75; Pd 0.00 -1.38 -3.75"}, "saddle of the exchange": {"energy_over_the_lowest_site_eV": 0.923, "nearest_neighbours_A": "1 Pd at 2.36, 1 Pd at 2.37, 1 Pd at 2.38, 1 Pd at 2.58, 1 Pd at 2.67", "height_over_the_clean_slab's_outermost_atom_A": 0.63, "most_displaced_atom_of_the_slab": "Pd, by 1.49 Å, with its neighbours 1 Cu at 2.36, 2 Pd at 2.49, 1 Pd at 2.81, 1 Pd at 2.82 Å", "adatom's_Bader_charge_e": 0.2, "adatom's_Hirshfeld_moment_muB": 0.0, "change_in_the_work_function_eV": 0.0, "adatom's_rough_share_of_the_motion_along_the_path": 0.45, "atoms_around_the_adatom_A": "Cu 0.00 0.00 0.00; Pd -1.65 -1.66 0.31; Pd -0.97 2.08 -0.61; Pd 2.08 -0.97 -0.61; Pd 0.50 0.50 -2.48; Pd 1.84 1.84 -0.57; Pd -2.19 0.52 -2.43; Pd 0.52 -2.20 -2.43; Pd -0.72 -3.76 -0.63; Pd -3.76 -0.72 -0.63; Pd -2.16 -2.16 -2.42; Pd 0.52 3.25 -2.54; Pd 3.25 0.52 -2.54; Pd -3.65 1.97 -0.62; Pd 1.97 -3.65 -0.62"}, "end of the exchange": {"nearest_neighbours_A": "1 Pd at 2.50, 1 Pd at 2.57, 2 Pd at 2.62, 1 Pd at 2.65, 2 Pd at 2.69, 2 Pd at 2.85", "height_over_the_clean_slab's_outermost_atom_A": -0.12, "most_displaced_atom_of_the_slab": "Pd, by 2.37 Å, with its neighbours 1 Cu at 2.50, 2 Pd at 2.57, 1 Pd at 2.64 Å", "place": "in the place of the atom that it pushed out", "adatom's_Bader_charge_e": 0.23, "adatom's_Hirshfeld_moment_muB": 0.0, "change_in_the_work_function_eV": -0.19, "atoms_around_the_adatom_A": "Cu 0.00 0.00 0.00; Pd -1.31 -1.31 1.68; Pd 1.32 1.32 -1.77; Pd -1.41 1.32 -1.77; Pd 1.32 -1.41 -1.77; Pd -1.41 -1.41 -1.74; Pd -0.05 2.69 0.12; Pd 2.69 -0.05 0.12; Pd -2.85 0.01 0.11; Pd 0.01 -2.85 0.11; Pd -0.05 -0.05 -3.71; Pd 2.70 2.70 0.12; Pd -2.80 2.71 0.12; Pd 2.72 -2.80 0.12; Pd -2.82 -2.82 0.14"}}, "clean_surface": {"work_function_eV": {"PBEsol": 5.24, "r²SCAN+rVV10": 5.14, "RPBE": 4.89}, "top_layer's_d_band_centre_from_the_Fermi_level_eV": {"PBEsol": {"Pd": -1.73}}, "largest_Hirshfeld_moment_of_an_atom_muB": {"PBEsol": 0.0, "r²SCAN+rVV10": 0.47, "RPBE": 0.32}}, "free_atom": {"moment_muB": {"PBEsol": 1.0, "r²SCAN+rVV10": 1.0, "RPBE": 1.0}}, "notes_on_the_results": {"doubts": ["The clean slab is magnetic in r²SCAN+rVV10 (up to 0.47 μB on an atom) and RPBE (up to 0.32 μB on an atom), but not in PBEsol. That magnetism may be an error of the functional, which its values then carry."]}, "run_times": ["r²SCAN+rVV10 relaxation of a bulk metal in the DFT code (1 atoms): 9 s on 8 vCPUs (AMD EPYC).", "r²SCAN+rVV10 relaxation of a clean slab (80 atoms): 1,175 s on 16 vCPUs (AMD EPYC).", "PBEsol relaxation of a bulk metal in the DFT code (1 atoms): 7 s on 8 vCPUs (AMD EPYC).", "PBEsol relaxation of a clean slab, 2 runs (80 atoms): 53 to 284 s each on 16 vCPUs (AMD EPYC).", "search for sites and paths on the learned potential PET-MAD-S v1.6.0 (81 atoms): 160 s on 8 vCPUs (AMD EPYC).", "PBEsol single points that steer the search in the DFT code, 2 runs (81 atoms): 169 to 180 s each on 16 vCPUs (AMD EPYC, Intel Xeon).", "search for sites and paths on the learned potential PET-MAD-S v1.6.0, corrected to the DFT points so far, 2 runs (81 atoms): 211 to 243 s each on 8 vCPUs (Intel Xeon).", "PBEsol points that settle a minimum, and its search for lower states, in the DFT code, 2 runs (81 atoms): 347 to 930 s each on 16 vCPUs (AMD EPYC, Intel Xeon).", "PBEsol points that settle a saddle, and its search for lower states, in the DFT code, 2 runs (81 atoms): 401 to 1,055 s each on 16 vCPUs (Intel Xeon).", "PBEsol single point of a clean slab, with the search for lower states, in the DFT code (80 atoms): 264 s on 16 vCPUs (AMD EPYC).", "PBEsol states of a free atom in the DFT code (1 atoms): 11 s on 8 vCPUs (AMD EPYC).", "PBEsol single points for the adatom's vibrations in the DFT code, 2 runs (81 atoms): 168 to 248 s each on 16 vCPUs (AMD EPYC, Intel Xeon).", "r²SCAN+rVV10 single point of a clean slab, with the search for lower states, in the DFT code (80 atoms): 378 s on 16 vCPUs (AMD EPYC).", "r²SCAN+rVV10 states of a free atom in the DFT code (1 atoms): 31 s on 8 vCPUs (AMD EPYC).", "r²SCAN+rVV10 points that settle a minimum, and its search for lower states, in the DFT code (81 atoms): 456 s on 16 vCPUs (AMD EPYC).", "r²SCAN+rVV10 points that settle a saddle, and its search for lower states, in the DFT code, 2 runs (81 atoms): 502 to 798 s each on 16 vCPUs (AMD EPYC).", "RPBE relaxation of a bulk metal in the DFT code (1 atoms): 12 s on 8 vCPUs (AMD EPYC).", "RPBE relaxation of a clean slab, 2 runs (80 atoms): 61 to 484 s each on 16 vCPUs (AMD EPYC).", "RPBE single point of a clean slab, with the search for lower states, in the DFT code (80 atoms): 442 s on 16 vCPUs (AMD EPYC).", "RPBE states of a free atom in the DFT code (1 atoms): 11 s on 8 vCPUs (AMD EPYC).", "RPBE points that settle a minimum, and its search for lower states, in the DFT code (81 atoms): 541 s on 16 vCPUs (AMD EPYC).", "RPBE points that settle a saddle, and its search for lower states, in the DFT code, 2 runs (81 atoms): 612 to 740 s each on 16 vCPUs (AMD EPYC, Intel Xeon)."]}